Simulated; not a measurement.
{"formula": "Cu3Au5", "space_group": "P4/mmm", "property": "optical response and colour of a metal", "method": {"name": "r²SCAN", "program": "dft", "known_error": "In our tests on 21 metals, its reflectance near 633 nm missed the measured one by 4 percentage points in the median, but by 19 to 28 in copper, TiN and AuAl₂, and in an earlier test by 38 in VN."}, "notes": ["The spectrum is that of independent particles, without local fields or spin–orbit coupling. The free electrons' damping isn't calculated, but taken as 0.1 eV. The transitions between bands are smeared by 0.1 eV, and their lifetimes, which would smooth peaks and dips, are left out.", "A reflectance is a flat surface's at normal incidence, and the colour is that of its mirror reflection in daylight. They and ε are means over polarisations. The film is free-standing and has that mean ε, and the sunlight is AM1.5G. The sphere is far smaller than the wavelength, and a value for a range is a mean over photon energy.", "r²SCAN puts the filled d bands of Cu and Au too high, so any transitions from them begin too low, in a true metal by some tenths of an eV.", "The lowest plasmon is taken as the first energy at which ε₁ rises through zero with an ε₂ under 2, or under 5 if that zero is sharp."], "structure": {"cell": {"a": 2.848, "c": 15.102}, "sites": [["Cu", "1a", 0, 0, 0], ["Cu", "2h", 0.5, 0.5, 0.3808], ["Au", "1b", 0, 0, 0.5], ["Au", "2g", 0, 0, 0.2634], ["Au", "2h", 0.5, 0.5, 0.1176]], "relaxed_in": "r²SCAN", "starting_structure": "a calculated one from the Alexandria database"}, "values": {"unscreened_plasma_energy_of_free_electrons_eV": 8.17, "least_unscreened_plasma_energy_over_polarisations_eV": 7.74, "polarisation_of_plasmon_and_onset": "none, as they are those of the mean ε", "lowest_plasmon_eV": null, "interband_onset_eV": null, "reflectance_percent": {"450 nm": 49, "550 nm": 60, "633 nm": 70, "650 nm": 73}, "permittivity_at_633_nm": {"ε1": -8.9, "ε2": 7.0}, "interband_ε2": {"0.5 eV": 43, "0.75 eV": 20, "1 eV": 7.7, "1.25 eV": 3.9, "1.5 eV": 2.2, "2 eV": 6.6, "3 eV": 7.7, "5 eV": 4.9}, "plasmonic_quality_−ε1/ε2_at_633_nm": 1.3, "colour_CIELAB": {"L*": 82, "a*": 3, "b*": 11, "C*": 11}, "sunlight_absorbed_by_an_opaque_piece_percent": 22, "daylight_through_a_10_nm_film_percent": 43, "width_of_hyperbolic_range_eV": 0.0, "absorption_of_a_small_sphere_in_water_um2_per_um3": {"400 to 700 nm": 29, "700 to 1350 nm": 1.4}, "mean_interband_ε2_from_800_to_2500_nm": 13}, "ground_state": {"method": "r²SCAN", "program": "dft", "energy_above_hull_meV_per_atom": 0, "magnetic_order": "none"}, "notes_on_the_results": {"notes": ["The free electrons' plasma energy is 8.17 eV (8.4 across c and 7.7 along c). The mean ε₁ first rises through zero at 6.45 eV, but with an ε₂ of 4.1 that is too damped to count as a plasmon. With such a loss a zero counts only if its width is under a fifth of its energy, and this one's width is more than that energy. The mean ε has no plasmon up to 23 eV.", "Up to 8 eV, the mean ε₂ of the transitions between bands has a local peak of 7.9 at 3.2 eV. It is already over 1 at 0.3 eV, the lowest energy that is looked at, so no onset is given.", "At 633 nm, depending on the polarisation, it reflects 71% across c and 68% along c, a contrast of 2 points by the unrounded values.", "The absorption of a small sphere of it in water has no strong, clear peak between 0.5 and 5 eV, but rises to 81 μm² per μm³ by 5 eV. The sphere's plasmon needs ε₁ near −3.5 and a small ε₂.", "From 5.41 eV to 6.57 eV, ε₁ is negative for one polarisation and positive for another, and that is the widest of several such stretches. But to count as hyperbolic it has to be larger in size than ε₂ in both, and no such range is 0.05 eV wide. Within that stretch it comes nearest at 6.36 eV, where ε is −0.25 + 4.2i across c and 0.33 + 4.1i along c."]}, "run_times": {"this_property": ["r²SCAN single point with independent-particle optics (8 atoms, 484 k-points, 242-point k-mesh for the optics, 118 bands, k·p interpolation between the k-points): 94 s on 4 vCPUs (AMD EPYC)."]}}